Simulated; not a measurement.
{"formula": "RhPd14Zn", "space_group": "Amm2", "property": "orbital make-up of the electronic states", "method": {"name": "r²SCAN, with Löwdin's projections of the states", "program": "our DFT code", "known_error": "In our tests on 61 crystals, our DFT code and VASP agreed within 0.05 eV on a centre and 1 point on a share nine times in ten, but another choice of orbitals often changes a share by 10 to 60% of itself, and typically moves a centre by 0.1 eV, or by 0.3 for an early metal's d and 0.7 for a metal's p."}, "notes": ["Our DFT code projects the states on free atoms' orbitals, made orthogonal by Löwdin's method, and our own script averages over energy, so counts and shares are approximate.", "A shell's centre is the mean energy of the middle 80% of its filled states, over all its element's atoms, and its marks are the means around their 10% and 90% points. Its count includes its share of the bonds, so a formally empty shell has one too.", "In our tests against measurement (in arXiv:1505.05245 and arXiv:2007.11150), r²SCAN put the d states of Zn and Cd 1.6 to 3.2 eV too high.", "Energies are from the Fermi level, and states are counted down to −12 eV, or −17 for Zn 3d. A shell may have gaps between its marks, so its centre is a mean and needn't be a level. Weight in a distant band can pull a mark far out, and the centre too.", "Densities of states are of both spins, and are converged to about 5%, except beside narrow peaks and in dips. Those at the Fermi level are averaged over about 0.1 eV, so beside a steep edge they take in its tail.", "The rest of the states lies in shells that aren't named, such as most elements' outer s, or in no orbital, as between the atoms. Most metals' empty p shells aren't projected on, so their neighbours' counts and shares take in part of that weight.", "The remaining notes are on the crystal's structure and ground state.", "r²SCAN can give a metal moments that are too large, or that the real one lacks, and can choose the wrong order."], "caution": "The crystal's structure or ground state is in some doubt; see the notes after the results.", "values": {"filled_shells": {"Rh 4d": {"electrons_per_atom": 8.2, "centre_eV": -2.39, "lower_mark_eV": -4.8, "upper_mark_eV": -0.4}, "Pd 4d": {"electrons_per_atom": 9.3, "centre_eV": -2.62, "lower_mark_eV": -4.7, "upper_mark_eV": -0.6}, "Zn 3d": {"electrons_per_atom": 10.0, "centre_eV": -6.94, "lower_mark_eV": -7.0, "upper_mark_eV": -6.3}}, "states_at_the_fermi_level_per_eV_per_atom": 1.08, "mean_states_per_eV_per_atom_in_ranges_from_the_fermi_level": {"−1.5 to 0 eV": 1.67, "−0.3 to 0 eV": 1.41, "0 to 0.3 eV": 0.93, "0 to 1.5 eV": 0.47}, "shares_at_the_fermi_level_percent": {"Pd 4d": 84, "Rh 4d": 8, "the rest": 8}, "states_at_the_fermi_level_per_eV_per_atom_of_its_element": {"Rh 4d": 1.39, "Pd 4d": 1.04, "Zn 3d": 0.008}}, "structure": {"cell": {"a": 9.031, "b": 5.507, "c": 9.537}, "sites": [["Rh", "2a", 0, 0, 0], ["Pd", "2b", 0.5, 0, 0.1664], ["Pd", "2b", 0.5, 0, 0.6667], ["Pd", "4c", 0.2478, 0, 0.3354], ["Pd", "4c", 0.2487, 0, 0.835], ["Pd", "4d", 0, 0.2493, 0.753], ["Pd", "4e", 0.5, 0.2494, 0.4169], ["Pd", "8f", 0.2439, 0.2492, 0.583], ["Zn", "2a", 0, 0, 0.501]], "relaxed_in": "r²SCAN", "starting_structure": "a calculated one from the Alexandria database"}, "ground_state": {"method": "r²SCAN", "program": "our DFT code", "energy_above_hull_meV_per_atom": 35, "magnetic_order": "ferromagnetic"}, "notes_on_the_results": {"notes": ["Within 1.5 eV of the Fermi level the density of states, per eV and atom and averaged over about 0.1 eV, is highest (1.93) at −0.35 eV. Within 1.5 eV of the Fermi level it is lowest (0.25) at +1.05 eV.", "The remaining notes are on the crystal's structure and ground state.", "The ground state leaves out spin–orbit coupling, which is strong on Rh, and can change or remove the moments, and with them the order and any gap."]}, "run_times": {"this_property": ["Our DFT code, r²SCAN single point with density of states (16 atoms, 256 k-points, 1,568-point k-mesh for the density of states, spin-polarised): 9.8 min on 16 vCPUs (Intel Xeon)."]}}